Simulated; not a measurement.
{"formula": "Sr3Ca2Pt2", "space_group": "C2/c", "property": "Bader charges", "method": {"name": "r²SCAN, with Bader's analysis of the density", "program": "our DFT code", "known_error": "In our tests on over 100 crystals, our DFT code's and VASP's mean charges of an element differed by 0.01 e in the median, and by about 0.3 e at most, in perchlorates, where our DFT code's match a calculation with all the electrons."}, "notes": ["Sites are numbered by element in the order of the structure's list, and are given only where an element's atoms differ by 0.05 e or more.", "A Bader charge is not an oxidation state: in a salt it's usually smaller, and in an alloy it also counts how the atoms share the space.", "Our own script averages the atoms' charges, and gives any maximum of the density on a bond between two like atoms of a non-metal or metalloid to those atoms.", "Electrons between the atoms, as in an electride, count as an atom's unless the density has a maximum there.", "The values leave out spin–orbit coupling."], "values": {"mean_charges_e": {"Sr": 1.14, "Ca": 1.04, "Pt": -2.75}, "charges_of_unlike_sites_e": {"Sr1": 1.22, "Sr2": 1.1}, "mean_basin_volumes_Å3": {"Sr": 25.3, "Ca": 22.6, "Pt": 55.1}}, "structure": {"cell": {"a": 16.777, "b": 7.033, "c": 7.885, "beta": 96.16}, "sites": [["Sr", "4e", 0, 0.0691, 0.25], ["Sr", "8f", 0.2171, 0.063, 0.3297], ["Ca", "8f", 0.0852, 0.4079, 0.9083], ["Pt", "8f", 0.1082, 0.2334, 0.5877]], "relaxed_in": "r²SCAN", "starting_structure": "a calculated one, made by putting other elements into a structure from the Materials Project or the Crystallography Open Database and relaxing it with the learned potential PET-OMat"}, "ground_state": {"method": "r²SCAN", "program": "our DFT code", "energy_above_hull_meV_per_atom": 12, "magnetic_order": "none"}, "run_times": {"this_property": ["Our DFT code, r²SCAN single point with Bader charges (14 atoms, 200 k-points): 20 s on 16 vCPUs (AMD EPYC)."]}}